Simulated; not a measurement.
{"formula": "CeEu3O6", "space_group": "R-3", "property": "Bader charges", "method": {"name": "r²SCAN, with Bader's analysis of the density", "program": "our DFT code", "known_error": "In our tests on over 100 crystals, our DFT code's and VASP's mean charges of an element differed by 0.01 e in the median, and by about 0.3 e at most, in perchlorates, where our DFT code's match a calculation with all the electrons."}, "notes": ["A Bader charge is not an oxidation state: in a salt it's usually smaller, and in an alloy it also counts how the atoms share the space.", "Our own script averages the atoms' charges, and gives any maximum of the density on a bond between two like atoms of a non-metal or metalloid to those atoms.", "Electrons between the atoms, as in an electride, count as an atom's unless the density has a maximum there.", "The remaining notes are on the crystal's structure and ground state.", "r²SCAN leaves the 4f electron of trivalent Ce at the Fermi level, which can make an insulator a metal. A partly filled 4f shell has several states in r²SCAN, and a calculation can end in one that is up to 0.1 eV per atom above the lowest. r²SCAN can make the volume of a compound of divalent Eu 5% too small. It also binds trivalent Eu too weakly, by about 0.6 eV for each Eu atom beyond its usual error, in our test against measurement.", "r²SCAN can choose the wrong magnetic order in a metal."], "caution": "The crystal's structure or ground state is in some doubt; see the notes after the results.", "structure": {"cell": {"a": 9.924, "c": 11.652}, "sites": [["Ce", "3a", 0, 0, 0], ["Ce", "3b", 0, 0, 0.5], ["Eu", "18f", 0.0379, 0.2663, 0.2107], ["O", "18f", 0.0265, 0.1842, 0.875], ["O", "18f", 0.029, 0.213, 0.406]], "relaxed_in": "r²SCAN", "starting_structure": "a guess, made by putting other elements into another crystal's structure, and relaxing or resizing it with learned potentials"}, "values": {"mean_charges_e": {"Ce": 2.3, "Eu": 1.93, "O": -1.35}, "mean_basin_volumes_Å3": {"Ce": 16.0, "Eu": 17.2, "O": 16.4}}, "ground_state": {"method": "r²SCAN", "program": "our DFT code", "energy_above_hull_meV_per_atom": 2, "magnetic_order": "ferromagnetic"}, "notes_on_the_results": {"notes": ["The remaining notes are on the crystal's structure and ground state.", "Its Eu has a moment of about 6 μB, which marks it as trivalent, or nearly so. The real trivalent ion has no moment in its ground state, since its orbital moment, which is left out here, cancels its spin. r²SCAN also puts its one empty majority-spin 4f level at or just above the Fermi level, which closes any real gap or makes it far too narrow.", "r²SCAN puts europium's filled 4f states too high, which often closes a gap, and then makes its magnetic order unreliable. In that functional the crystal's electrons nearly fill whole bands, so the real one may well be a semiconductor."]}, "run_times": {"this_property": ["Our DFT code, r²SCAN single point with Bader charges (20 atoms, 250 k-points, spin-polarised): 2.1 min on 16 vCPUs (AMD EPYC)."]}}